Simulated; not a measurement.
{"formula": "Y6Fe2Ge", "space_group": "Immm", "property": "altermagnetism and spin splitting", "method": {"name": "r²SCAN", "program": "dft", "known_error": "Its classing of a given order agreed with a second analysis for all 137 antiferromagnets in our tests, so it is as sure as the calculated order and structure."}, "notes": ["These values belong to the calculated collinear order, which may well not be the real one, and another order would have others.", "The remaining notes are on the crystal's structure and ground state.", "r²SCAN puts the magnetic metals Cr, Fe and Co too low in energy beside many of their compounds, so one that has been made can seem unstable, most of all where that element is among its competing phases.", "r²SCAN can give a metal moments that are too large, or that the real one lacks, and can choose the wrong order."], "values": {"is_altermagnet": false, "largest_spin_moment_within_a_sphere_μB": 2.41}, "structure": {"cell": {"a": 9.565, "b": 9.621, "c": 9.92}, "sites": [["Y", "8l", 0, 0.2984, 0.2385], ["Y", "8m", 0.2008, 0, 0.1818], ["Y", "8n", 0.2709, 0.32, 0], ["Fe", "4g", 0, 0.1201, 0], ["Fe", "4i", 0, 0, 0.3911], ["Ge", "2b", 0, 0.5, 0.5], ["Ge", "2d", 0.5, 0, 0.5]], "relaxed_in": "r²SCAN", "starting_structure": "a guess, made by putting other elements into a known structure and scaling its cell"}, "ground_state": {"method": "r²SCAN", "program": "dft", "energy_above_hull_meV_per_atom": 117, "magnetic_order": "antiferromagnetic"}, "notes_on_the_results": {"notes": ["In the calculated order, spins are parallel out to 4.05 Å, and opposed in all of the Fe1–Fe2 pairs at 6.12 Å and in none at 6.15 Å. An element's sites are numbered as they come in the structure. The real crystal's pattern can be another.", "It isn't an altermagnet, since a translation takes one spin's atoms to the other's, which makes the two spins' bands the same at every k-point. None of the orders that were searched is one."]}}